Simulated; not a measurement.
{"formula": "HgSiSe2", "space_group": "I4/mcm", "property": "relaxed structure and formation energy", "method": {"name": "r²SCAN+rVV10", "program": "dft", "known_error": "On crystals of molecules or chains in our tests, it missed measured formation enthalpies by 0.07 eV per atom and volumes by 3% on average. Its competing phases and elements may have used any of our builds. Put on one zero, their energies agreed within 0.13 meV per atom in nine of ten, but about one magnetic run in fifty ended in another state."}, "notes": ["A learned potential took the relaxation's first steps, and DFT finished it. No distortion of lower symmetry was looked for, except any that an order of spins or orbitals brings, so the crystal may be unstable against one.", "The values with spin–orbit coupling rest on a further run, with no atom moved. All the others leave it out.", "The hull is built from a list of measured and predicted phases of these elements, in the same method. Most of those were relaxed by a learned potential and then loosely by DFT, which in a few left the potential's cell as it was.", "The states at the Fermi level are averaged over about 0.1 eV.", "Our list of phases has no other structure of this formula, so none was compared."], "values": {"formation_energy_eV_per_atom": -0.279, "energy_above_hull_meV_per_atom": 99, "cohesive_energy_eV_per_atom": 3.02, "band_gap_eV": 0.0, "states_at_fermi_level_per_eV_per_atom": 0.18, "unenhanced_sommerfeld_coefficient_mJ_per_K2_per_mol_of_atoms": 0.43, "density_g_per_cm3": 5.61, "volume_Å3_per_atom": 28.6, "magnetic_order": "none", "formation_energy_with_spin_orbit_eV_per_atom": -0.27, "band_gap_with_spin_orbit_eV": 0.0, "states_at_fermi_level_with_spin_orbit_per_eV_per_atom": 0.17, "dimensions_of_bonding": 1, "is_polar": false, "nearest_neighbours_Å": {"Si–Se": 2.29, "Hg–Hg": 2.89}, "neighbours": {"Hg": "2 Hg at 2.89 Å (180° apart)", "Si": "4 Se at 2.29 Å [SiSe₄ tetrahedron, angles 102 to 114°]", "Se": "2 Si at 2.29 Å (78° apart)"}, "shortest_distances_of_other_pairs_Å": {"Si–Si": 2.89}, "lowest_mixture_of_other_formulas": [{"formula": "SiSe2", "space_group": "P2_1/c", "share_of_atoms": 0.75, "formation_energy_eV_per_atom": -0.504, "structure_is_by_analogy": true}, {"formula": "Hg", "share_of_atoms": 0.25}], "energy_above_that_mixture_meV_per_atom": 99}, "structure": {"cell": {"a": 8.902, "c": 5.773}, "sites": [["Hg", "4c", 0, 0, 0], ["Si", "4b", 0, 0.5, 0.25], ["Se", "8h", 0.1408, 0.6408, 0]], "relaxed_in": "r²SCAN+rVV10", "before_relaxation": {"source": "a calculated one from the Alexandria database", "space_group": "I4/mcm", "cell": {"a": 9.723, "c": 6.013}, "sites": [["Hg", "4c", 0, 0, 0], ["Si", "4b", 0, 0.5, 0.25], ["Se", "8h", 0.1277, 0.6277, 0]]}}, "notes_on_the_results": {"notes": ["Through its 4 Se, Si shares edges with 2 Si. That count leaves out Hg.", "The strongest bonds, judged by their lengths, form chains, and the shortest contact between those is Hg–Se at 3.43 Å.", "The formation energy is relative to solid Hg, diamond Si and trigonal Se.", "The SiSe₂ in the mixture lies 15 meV per atom below a measured form, which is in space group Ibam (COD 2107125).", "No lower state came from starting with parallel spins.", "Its electrons could fill whole bands, but these overlap the next by at least 0.88 eV."]}, "run_times": {"relaxation_and_ground_state": ["The learned potential PET-MAD, first guess at the structure, which DFT may not use (8 atoms): 11 s on 4 vCPUs (AMD EPYC).", "r²SCAN+rVV10 single point, 4 runs (8 atoms): from 12 s (160 k-points, light settings) to 19 s (160 k-points, spin-polarised, light settings) on 4 vCPUs (Intel Xeon), summing to 65 s.", "r²SCAN+rVV10 relaxation, 3 runs (8 atoms): from 10 s (180 k-points, 3 steps) to 18 s (160 k-points, 7 steps) on 16 vCPUs (Intel Xeon), summing to 43 s.", "r²SCAN+rVV10 single point with band energies (8 atoms, 256 k-points, bands at 139 k-points): 10 s on 16 vCPUs (Intel Xeon).", "r²SCAN+rVV10 single point with density of states (8 atoms, 5×5×5 k-mesh, 10×10×10 k-mesh for the density of states): 12 s on 16 vCPUs (Intel Xeon).", "r²SCAN+rVV10+SOC single point with density of states (8 atoms, 5×5×5 k-mesh, 10×10×10 k-mesh for the density of states): 21 s on 16 vCPUs (Intel Xeon).", "Together these used 28 vCPU-minutes."]}}